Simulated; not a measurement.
{"formula": "La2Ni4ZnAs3", "space_group": "P-4m2", "property": "Bader charges", "method": {"name": "r²SCAN, with Bader's analysis of the density", "program": "our DFT code", "known_error": "In our tests on over 100 crystals, our DFT code's and VASP's mean charges of an element differed by 0.01 e in the median, and by about 0.3 e at most, in perchlorates, where our DFT code's match a calculation with all the electrons."}, "notes": ["Sites are numbered by element in the order of the structure's list, and are given only where an element's atoms differ by 0.05 e or more.", "A Bader charge is not an oxidation state: in a salt it's usually smaller, and in an alloy it also counts how the atoms share the space.", "Our own script averages the atoms' charges, and gives any maximum of the density on a bond between two like atoms of a non-metal or metalloid to those atoms.", "Electrons between the atoms, as in an electride, count as an atom's unless the density has a maximum there."], "values": {"mean_charges_e": {"La": 1.54, "Ni": -0.22, "Zn": 0.06, "As": -0.76}, "charges_of_unlike_sites_e": {"Ni1": -0.1, "Ni2": -0.09, "Ni3": -0.33, "As1": -0.68, "As2": -0.8}, "mean_basin_volumes_Å3": {"La": 20.3, "Ni": 13.7, "Zn": 14.2, "As": 19.6}}, "structure": {"cell": {"a": 4.176, "c": 9.645}, "sites": [["La", "2g", 0, 0.5, 0.244], ["Ni", "1a", 0, 0, 0], ["Ni", "1b", 0.5, 0.5, 0], ["Ni", "2g", 0, 0.5, 0.6228], ["Zn", "1c", 0.5, 0.5, 0.5], ["As", "1d", 0, 0, 0.5], ["As", "2g", 0, 0.5, 0.8711]], "relaxed_in": "r²SCAN", "starting_structure": "a calculated one from the Alexandria database"}, "ground_state": {"method": "r²SCAN", "program": "our DFT code", "energy_above_hull_meV_per_atom": 46, "magnetic_order": "none"}, "run_times": {"this_property": ["Our DFT code, r²SCAN single point with Bader charges (10 atoms, 576 k-points): 75 s on 4 vCPUs (AMD EPYC)."]}}